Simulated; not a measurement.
{"formula": "Ni6GeTe2", "space_group": "I4mm", "property": "magnetocrystalline anisotropy and orbital moments", "method": {"name": "r²SCAN with spin–orbit coupling, in the projected form, by second variation, summed by tetrahedra, without the spins' canting", "program": "dft", "known_error": "On 20 ferromagnetic metals in our tests, given their measured structures and orders, it had the measured easy direction for 16 and the anisotropy constant within a factor of two for 10, but another order can reverse its sign. r²SCAN has no unique form for spins that can tilt. On 60 random magnets with small cells, in the DFT code but with smearing, older PAW data and coarser k-meshes, the spin–orbit part in its multicollinear form, which we trust less, differed from the projected form's by a median of 21%, and had the other sign for 6."}, "notes": ["The anisotropy is for 0 K, and includes the dipolar energy. We haven't tested the orbital moments against measurements.", "An element's sites are numbered as they come in the structure."], "caution": "The crystal's structure or ground state is in some doubt; see the notes after the results.", "values": {"anisotropy_constant_MJ_per_m3": 0.0004, "anisotropy_energy_meV_per_magnetic_atom": 0.0002, "easy_axis": "c", "direction_is_clear_of_the_k_point_error": false, "orbital_moments_μB": {"spins along c": {"Ni1": 0.006, "Ni2": 0.002, "Ni3": 0.017}, "spins along a": {"Ni1": 0.004, "Ni2": 0.002, "Ni3": 0.011}}}, "structure": {"cell": {"a": 3.721, "c": 18.705}, "sites": [["Ni", "2a", 0, 0, 0], ["Ni", "2a", 0, 0, 0.3087], ["Ni", "4b", 0, 0.5, 0.0867], ["Ni", "4b", 0, 0.5, 0.4125], ["Ge", "2a", 0, 0, 0.4987], ["Te", "2a", 0, 0, 0.1742], ["Te", "2a", 0, 0, 0.8184]], "relaxed_in": "r²SCAN", "starting_structure": "a calculated one, made by putting other elements into a structure from the Materials Project or the Crystallography Open Database and relaxing it with the learned potential PET-OMat"}, "ground_state": {"method": "r²SCAN", "program": "dft", "energy_above_hull_meV_per_atom": 50, "magnetic_order": "ferromagnetic", "kind_of_order_is_decided_in_this_method": false}, "notes_on_the_results": {"notes": ["Spin–orbit coupling is added to the collinear state by second variation. In r²SCAN the spin moments within atomic spheres are Ni1 −0.05, Ni3 0.16 μB.", "The easy axis comes out as c. Spins at right angles to it, along a, cost 0.0002 meV per magnetic atom more, so K = 0.0004 MJ/m³, to within about 0.0399 from the k-points and how they are summed. K is too near its error, so which direction is easier isn't settled.", "In meV per magnetic atom, the energy along a less that along c is made of +0.0044 from spin–orbit coupling in second variation with smearing, −0.0039 from removing the smearing and −0.0003 from the dipolar fields between the atoms (without a sample's shape). Half the change in each element's spin–orbit energy is Ni +0.0118, Ge −0.0003, Te −0.0074. That splits what two elements cause together equally between them, and would add up to the first part if second order were exact. The shares leave out what removing the smearing adds, so they are at best a rough guide to which element causes the anisotropy.", "Orbital moments are means over a site's atoms, projected on orthogonalised (Löwdin) atomic orbitals, in second variation, and positive where parallel to the atom's spin.", "The dipolar part is summed over the spin density of the run without spin–orbit coupling. It leaves out each atom's field on itself, taking an atom to be all the points that lie nearest to it.", "In its projected form, r²SCAN sees the spin density only along the direction that is being tested, so a tilt of the spins away from that direction has no exchange field. Symmetry lets the spins cant when they lie along some of these directions. The projected form leaves out the energy of that canting, which can exceed the whole anisotropy, and reverse its sign.", "The finest k-mesh has 7,776 points. The directions' energies are summed on it by tetrahedra, which have no smearing but converge more slowly with the k-mesh. The density, the spin and orbital moments and the elements' shares have a Gaussian smearing of 0.1 eV. The PAW data and the cutoff, of 528 eV, are the defaults of the DFT code.", "The remaining notes are on the crystal's structure and ground state.", "The magnetic order is undecided, since the lowest states are too close to rank with confidence. DFT often gives a metal weak moments that the real one lacks, so this one's may not be real."]}, "run_times": {"this_property": ["r²SCAN single point (9 atoms, 288 k-points, spin-polarised): 28 s on 4 vCPUs (Intel Xeon).", "NumPy and SciPy, dipolar sum over the spin density: 3 s on 4 vCPUs (Intel Xeon).", "r²SCAN single point with force-theorem magnetic anisotropy, continued from the converged state, 2 runs (9 atoms, 288 k-points, spin-polarised): 3.4 min (2,304-point k-mesh for the non-self-consistent bands) and 7.7 min (7,776-point k-mesh for the non-self-consistent bands) on 4 vCPUs (Intel Xeon).", "Together these used 46 vCPU-minutes."]}}